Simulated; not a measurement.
{"formula": "Mn2NbV3(PO4)6", "space_group": "P1", "property": "band gap and magnetic moments under pressure", "method": {"name": "r²SCAN+U (U = 1.7 eV on Mn and 1 eV on V), from cells of slightly less and more volume with the shape and atoms relaxed, at 0 K", "program": "dft", "known_error": "In our tests of r²SCAN on nine mostly stiff crystals without moments, the gap's dE/d ln V was on average 1.0 eV from the measured one and its dE/dP 7 meV per GPa, though a soft crystal's error per GPa can be many times that, and those tests say nothing of a magnet's slopes."}, "notes": ["The remaining notes are on the crystal's structure and ground state.", "In our tests on oxides, the gap in r²SCAN with a U missed measured ones by 0.5 eV on average, and was about as often too wide as too narrow.", "r²SCAN+U can choose the wrong magnetic order, or give one to a crystal that really has none.", "With a U, an order of the d orbitals can distort a crystal far more than it really does."], "caution": "The crystal's structure or ground state is in some doubt; see the notes after the results.", "structure": {"cell": {"a": 8.579, "b": 8.595, "c": 8.612, "alpha": 119.6, "beta": 90.27, "gamma": 119.86}, "sites": [["Mn", "1a", 0, 0, 0], ["Mn", "1a", 0.4971, 0.0063, 0.5045], ["Nb", "1a", 0.8531, 0.2975, 0.1502], ["V", "1a", 0.1392, 0.7205, 0.8632], ["V", "1a", 0.3531, 0.2908, 0.6462], ["V", "1a", 0.6396, 0.7273, 0.3638], ["P", "1a", 0.0398, 0.8099, 0.2591], ["P", "1a", 0.2512, 0.5102, 0.4677], ["P", "1a", 0.448, 0.2189, 0.9624], ["P", "1a", 0.5347, 0.7955, 0.0449], ["P", "1a", 0.7434, 0.513, 0.5526], ["P", "1a", 0.9562, 0.2188, 0.7533], ["O", "1a", 0.0552, 0.8374, 0.0962], ["O", "1a", 0.0863, 0.3383, 0.2684], ["O", "1a", 0.1139, 0.1947, 0.699], ["O", "1a", 0.1823, 0.6181, 0.6181], ["O", "1a", 0.2321, 0.97, 0.4172], ["O", "1a", 0.2573, 0.0341, 0.9413], ["O", "1a", 0.303, 0.3771, 0.4921], ["O", "1a", 0.3833, 0.8275, 0.0098], ["O", "1a", 0.4113, 0.6869, 0.4491], ["O", "1a", 0.4437, 0.1877, 0.7703], ["O", "1a", 0.4909, 0.4339, 0.1202], ["O", "1a", 0.5069, 0.5888, 0.8864], ["O", "1a", 0.554, 0.8297, 0.2398], ["O", "1a", 0.5835, 0.3247, 0.5565], ["O", "1a", 0.6122, 0.2002, 0.0111], ["O", "1a", 0.6859, 0.6316, 0.5122], ["O", "1a", 0.7352, 0.9882, 0.0734], ["O", "1a", 0.7618, 0.0444, 0.5948], ["O", "1a", 0.8109, 0.401, 0.3889], ["O", "1a", 0.883, 0.8283, 0.3225], ["O", "1a", 0.9078, 0.6823, 0.742], ["O", "1a", 0.9327, 0.1831, 0.9178], ["O", "1a", 0.9876, 0.5778, 0.19], ["O", "1a", 0.9973, 0.4402, 0.826]], "relaxed_in": "r²SCAN+U (U = 1.7 eV on Mn and 1 eV on V)", "starting_structure": "a calculated one from the Materials Project"}, "values": {"gap_slope_with_pressure_meV_per_GPa": -18.4, "gap_slope_with_log_volume_eV": 2.49, "least_direct_gap_slope_with_log_volume_eV": 2.53, "log_moment_slope_with_log_volume": 0.1, "hydrostatic_bulk_modulus_GPa": 135}, "ground_state": {"method": "r²SCAN+U", "program": "dft", "energy_above_hull_meV_per_atom": 15, "band_gap_eV": 1.49, "magnetic_order": "antiferromagnetic"}, "notes_on_the_results": {"notes": ["With 2% less and more volume (steps of 0.02 in ln V), and the shape and atoms relaxed, in the same magnetic order, the pressure changes by +2.80 and −2.59 GPa, which is a bulk modulus of 135 GPa. Each 1% of volume changes a by 0.37%, b by 0.37% and c by 0.29%, and the angles too.", "The r²SCAN+U gap changes by −48 meV when squeezed and by +52 meV when stretched, so dE/d ln V is 2.49 eV and dE/dP is −18.4 meV per GPa.", "The least direct gap changes by −48 meV when squeezed and by +54 meV when stretched, so its dE/d ln V is 2.53 eV and its dE/dP is −18.8 meV per GPa.", "The integral of the spin density's size, which is 0.45 μB per atom, changes by −0.20% when squeezed and by +0.20% when stretched, so d ln m/d ln V is 0.10.", "The remaining notes are on the crystal's structure and ground state.", "The crystal's relaxation began in space group R3 with 36 atoms in the primitive cell, and didn't keep that symmetry."]}, "run_times": {"this_property": ["r²SCAN+U relaxation in a fixed cell, 9 runs (72 atoms, 60 k-points, spin-polarised): from 12 min (4 steps) to 28 min (7 steps) on 16 vCPUs, summing to 2.8 h.", "r²SCAN+U single point with band energies, 3 runs (72 atoms, 60 k-points, bands at 48 k-points, spin-polarised): 6.5 to 8.4 min each on 16 vCPUs (AMD EPYC), summing to 22 min.", "Together these used 50 vCPU-hours."]}}